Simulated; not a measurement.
{"formula": "Zr3Ni4", "space_group": "R-3", "property": "orbital make-up of the electronic states", "method": {"name": "r²SCAN, with Löwdin's projections of the states", "program": "our DFT code", "known_error": "In our tests on 61 crystals, our DFT code and VASP agreed within 0.05 eV on a centre and 1 point on a share nine times in ten, but another choice of orbitals often changes a share by 10 to 60% of itself, and typically moves a centre by 0.1 eV, or by 0.3 for an early metal's d and 0.7 for a metal's p."}, "notes": ["Our DFT code projects the states on free atoms' orbitals, made orthogonal by Löwdin's method, and our own script averages over energy, so counts and shares are approximate.", "A shell's centre is the mean energy of the middle 80% of its filled states, over all its element's atoms, and its marks are the means around their 10% and 90% points. Its count includes its share of the bonds, so a formally empty shell has one too.", "Energies are from the Fermi level, and states are counted down to −12 eV, or −17 for Zr 4d. A shell may have gaps between its marks, so its centre is a mean and needn't be a level. Weight in a distant band can pull a mark far out, and the centre too.", "Densities of states are of both spins, and are converged to about 5%, except beside narrow peaks and in dips. Those at the Fermi level are averaged over about 0.1 eV, so beside a steep edge they take in its tail.", "The rest of the states lies in shells that aren't named, such as most elements' outer s, or in no orbital, as between the atoms. Most metals' empty p shells aren't projected on, so their neighbours' counts and shares take in part of that weight."], "structure": {"cell": {"a": 11.974, "c": 5.214}, "sites": [["Zr", "18f", 0.0407, 0.214, 0.2281], ["Ni", "3a", 0, 0, 0], ["Ni", "3b", 0, 0, 0.5], ["Ni", "18f", 0.0555, 0.2741, 0.7141]], "relaxed_in": "r²SCAN", "starting_structure": "a calculated one from the Alexandria database"}, "values": {"filled_shells": {"Zr 4d": {"electrons_per_atom": 3.2, "centre_eV": -2.53, "lower_mark_eV": -4.3, "upper_mark_eV": -0.4}, "Ni 3d": {"electrons_per_atom": 8.8, "centre_eV": -2.23, "lower_mark_eV": -3.4, "upper_mark_eV": -1.2}}, "states_at_the_fermi_level_per_eV_per_atom": 0.56, "mean_states_per_eV_per_atom_in_ranges_from_the_fermi_level": {"−1.5 to 0 eV": 0.99, "−0.3 to 0 eV": 0.66, "0 to 0.3 eV": 0.57, "0 to 1.5 eV": 0.84}, "shares_at_the_fermi_level_percent": {"Zr 4d": 48, "Ni 3d": 30, "the rest": 22}, "states_at_the_fermi_level_per_eV_per_atom_of_its_element": {"Zr 4d": 0.62, "Ni 3d": 0.29}}, "ground_state": {"method": "r²SCAN", "program": "our DFT code", "energy_above_hull_meV_per_atom": 32, "magnetic_order": "none"}, "notes_on_the_results": {"notes": ["Within 1.5 eV of the Fermi level the density of states, per eV and atom and averaged over about 0.1 eV, is highest (2.50) at the lower end of that range. Within 1.5 eV of the Fermi level it is lowest (0.51) at +0.10 eV."]}, "run_times": {"this_property": ["Our DFT code, r²SCAN single point with density of states (14 atoms, 8×8×8 k-mesh, 14×14×14 k-mesh for the density of states): 2.8 min on 16 vCPUs (Intel Xeon)."]}}